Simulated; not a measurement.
{"formula": "Tl3UNp2S6", "space_group": "C2/m", "property": "relaxed structure and formation energy", "method": {"name": "r²SCAN+rVV10", "program": "dft", "known_error": "On compounds of Pa to Cm in our tests, with or without rVV10, it missed over 50 measured formation enthalpies by 0.07 to 0.08 eV per atom and 147 volumes by 2.2% on average."}, "notes": ["A learned potential took the relaxation's first steps, and DFT finished it. No distortion of lower symmetry was looked for, except any that an order of spins or orbitals brings, so the crystal may be unstable against one.", "The hull is built from a list of measured and predicted phases of these elements, in the same method. Most of those were relaxed by a learned potential and then loosely by DFT, which in a few left the potential's cell as it was.", "In our tests the cohesive energies of Th to Cm missed by up to 1 eV per atom.", "Without spin–orbit coupling, which lowers free atoms of Tl, Pb, Bi and Po, the cohesive energy is too high.", "A label such as Tl1 counts that element's sites, in the structure's order.", "Our list of phases has no other structure of this formula, so none was compared.", "A partly filled 5f shell has several states in r²SCAN, and a calculation can end in one that is up to 0.1 eV per atom above the lowest, with another gap and another ranking of the magnetic orders.", "The moments on uranium and neptunium are the spins alone, without the orbital moment, which opposes the spin and is usually as large or larger. The real moments on uranium and neptunium, and their order, may be quite different, or they may vanish.", "Uranium and neptunium have no stable isotopes, so this crystal is radioactive.", "r²SCAN+rVV10 can choose the wrong magnetic order, or give one to a crystal that really has none."], "caution": "Some of these results are doubtful; see the notes after them.", "structure": {"cell": {"a": 7.111, "b": 12.303, "c": 7.796, "beta": 107.62}, "sites": [["Tl", "2a", 0, 0, 0], ["Tl", "4g", 0, 0.3331, 0], ["U", "2d", 0, 0.5, 0.5], ["Np", "4h", 0, 0.1669, 0.5], ["S", "4i", 0.2366, 0, 0.7035], ["S", "8j", 0.2334, 0.3341, 0.7036]], "relaxed_in": "r²SCAN+rVV10", "before_relaxation": {"source": "a calculated one from the Alexandria database", "space_group": "C2/m", "cell": {"a": 7.019, "b": 12.156, "c": 7.882, "beta": 107.26}, "sites": [["Tl", "2a", 0, 0, 0], ["Tl", "4g", 0, 0.3321, 0], ["U", "2d", 0, 0.5, 0.5], ["Np", "4h", 0, 0.1665, 0.5], ["S", "4i", 0.2346, 0, 0.6933], ["S", "8j", 0.229, 0.335, 0.6923]]}}, "values": {"formation_energy_eV_per_atom": -1.436, "energy_above_hull_meV_per_atom": 41, "cohesive_energy_eV_per_atom": 4.88, "band_gap_eV": 0.44, "gap_is_direct": false, "least_direct_gap_eV": 0.48, "density_g_per_cm3": 7.75, "volume_Å3_per_atom": 27.09, "magnetic_order": "ferromagnetic", "kind_of_order_is_decided_in_this_method": false, "net_moment_μB_per_formula_unit": 11.0, "dimensions_of_bonding": 3, "is_polar": false, "nearest_neighbours_Å": {"U–S": 2.8, "Np–S": 2.81, "Tl–S": 3.23}, "neighbours": {"Tl1": "6 S (4 at 3.23 and 2 at 3.24 Å) [TlS₆ octahedron, angles 78 to 102°]", "Tl2": "6 S (4 at 3.23 and 2 at 3.24 Å) [TlS₆ octahedron, angles 78 to 101°]", "U": "6 S at 2.80 Å [US₆ octahedron, angles 86 to 94°]", "Np": "6 S (2 at 2.81 and 4 at 2.82 Å) [NpS₆ octahedron, angles 86 to 94°]", "S1": "1 U at 2.80 Å, 2 Np at 2.82 Å and 3 Tl (2 at 3.23 and 1 at 3.24 Å)", "S2": "1 U at 2.80 Å, 2 Np at 2.81 and 2.82 Å and 3 Tl (2 at 3.23 and 1 at 3.24 Å)"}, "lowest_mixture_of_other_formulas": [{"formula": "Tl4US4", "space_group": "C2/m", "share_of_atoms": 0.375, "formation_energy_eV_per_atom": -0.938, "structure_is_from": "Alexandria"}, {"formula": "UNp2S5", "space_group": "Pnma", "share_of_atoms": 0.333, "formation_energy_eV_per_atom": -2.042, "structure_is_by_analogy": true}, {"formula": "Np2S3", "space_group": "Pnma", "share_of_atoms": 0.208, "formation_energy_eV_per_atom": -2.137, "structure_is_from": "the Materials Project"}, {"formula": "Tl", "share_of_atoms": 0.083}], "energy_above_that_mixture_meV_per_atom": 41}, "notes_on_the_results": {"notes": ["Through its 6 S, each Tl shares edges with 6 Tl, 2 U and 4 Np, and corners with 2 U and 4 Np. Through its 6 S, U shares edges with 6 Tl and 6 Np, and corners with 6 Tl. Through its 6 S, Np shares edges with 6 Tl, 3 U and 3 Np, and corners with 6 Tl.", "The formation energy is relative to hcp Tl, α-U, α-Np and orthorhombic S₈.", "The magnetic order is undecided, since an order that lay near or below parallel spins in rougher runs has no final run on this structure.", "A distortion to a lower symmetry shifts atoms by up to 0.02 Å, which is averaged out in the structure that is given.", "The band gap is indirect, from Γ to a point near k = (0.42, 0.78, −0.35). Both edges of the gap belong to the majority spin. The least direct gap within one spin lies at the zone-boundary point k = (0, 1, 0). r²SCAN puts the filled 5f levels of uranium and neptunium too high and the empty ones too low, so the real gap may be much wider than r²SCAN's. The calculation leaves out spin–orbit coupling, which may narrow or close its gap. In our tests on 202 insulators with thallium, it took 0.15 eV off the gap in the median, and up to 1.0. Here k is in the reciprocal axes of the conventional cell.", "Its bands and formation energy have no values with spin–orbit coupling, since the further runs for that didn't find the crystal's gap again, even without the coupling. In r²SCAN+rVV10 their gaps are 0.18 eV with it and 0.39 eV without it, on their own k-mesh."]}, "run_times": {"relaxation_and_ground_state": ["The learned potential PET-OMat, first guess at the structure, which DFT may not use (12 atoms): 7 s on 4 vCPUs (Intel Xeon).", "r²SCAN+rVV10 single point (12 atoms, 30 k-points, spin-polarised): 3.0 min on 4 vCPUs (Intel Xeon).", "r²SCAN+rVV10 single point, 19 runs (spin-polarised): from 40 s (12 atoms, 100 k-points, light settings) to 9.2 min (12 atoms, 150 k-points) on 16 vCPUs, summing to 64 min.", "r²SCAN+rVV10 relaxation, 2 runs (12 atoms, spin-polarised): 3.8 min (294 k-points, 2 steps) and 11 min (135 k-points, 9 steps) on 16 vCPUs.", "r²SCAN+rVV10 relaxation, 5 runs (24 atoms, spin-polarised): from 25 min (32 k-points, 6 steps) to 74 min (32 k-points, 7 steps) on 32 vCPUs (Intel Xeon), summing to 4.2 h.", "r²SCAN+rVV10 relaxation, with its SCF unconverged, 5 runs (24 atoms, spin-polarised): from 4.7 min (32 k-points) to 50 min (72 k-points, 2 steps) on 16 vCPUs (Intel Xeon), summing to 87 min.", "r²SCAN+rVV10 single point with band energies, 3 runs (12 atoms, spin-polarised): from 5.8 min (48 k-points, bands at 18 k-points) to 15 min (150 k-points, bands at 198 k-points) on 16 vCPUs (Intel Xeon), summing to 34 min.", "r²SCAN+rVV10+SOC single point with band energies, with its SCF unconverged, 2 runs (12 atoms, 48 k-points): 21 min (with a search for the band edges over many further k-points) and 26 min (bands at 18 k-points) on 16 vCPUs (Intel Xeon).", "r²SCAN+rVV10+SOC single point with band energies, 2 runs (12 atoms, 48 k-points): 36 min (bands at 18 k-points) and 58 min (with a search for the band edges over many further k-points) on 16 vCPUs.", "Together these used 227 vCPU-hours."]}}